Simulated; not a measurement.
{"formula": "Sc2Te3", "space_group": "R-3c", "property": "refractive index and optical absorption", "method": {"name": "r²SCAN+rVV10 by independent particles, moved to HSE06's gap, without excitons, local fields, phonons or spin–orbit coupling", "program": "dft", "known_error": "In our tests on 54 crystals with direct gaps over 1.2 eV, it missed the refractive index measured below the gap by 3% on average, while Abbe numbers were about a quarter too high, and absorption near the edge was often only half the measured."}, "notes": ["If p, d or f levels of Te form a band edge, spin–orbit coupling mixes them, which can shrink the spread between polarisations.", "The remaining notes are on the crystal's structure and ground state.", "Without spin–orbit coupling, a narrow gap in r²SCAN+rVV10 of a compound of Sb, Te, Hg or Tl can be too wide as well as too narrow.", "With spin–orbit coupling a gap in r²SCAN+rVV10 is usually too narrow, so it needn't be nearer the real one than the gap without."], "caution": "Some of these results are doubtful; see the notes after them.", "structure": {"cell": {"a": 7.229, "c": 19.929}, "sites": [["Sc", "12c", 0, 0, 0.1605], ["Te", "18e", 0.3217, 0, 0.25]], "relaxed_in": "r²SCAN+rVV10", "starting_structure": "a calculated one from the Alexandria database"}, "values": {"refractive_index_at_long_wavelengths": 3.32, "electronic_permittivity": 11.1, "refractive_index_at_589_nm": 4.03, "refractive_index_at_589_nm_by_polarisation": {"across c": 4.17, "along c": 3.75}, "birefringence_at_long_wavelengths": 0.124, "birefringence_at_589_nm": 0.416, "abbe_number": null, "onset_of_direct_absorption_at_1_per_μm_eV": 1.19, "onset_above_band_gap_eV": 0.2, "onset_of_direct_absorption_at_10_per_μm_eV": 1.81, "direct_absorption_at_589_nm_per_μm": 32, "efficiency_of_an_ideal_solar_cell_0.5_μm_thick_by_direct_absorption_percent": 25.8}, "ground_state": {"method": "r²SCAN+rVV10", "program": "dft", "energy_above_hull_meV_per_atom": 37, "magnetic_order": "none"}, "notes_on_the_results": {"notes": ["Every transition is moved up by 0.46 eV, which makes the least direct gap 1.10 eV, as in HSE06. The band gap in HSE06 is 0.99 eV, and without phonons nothing is absorbed between the two.", "The transition across r²SCAN+rVV10's least direct gap, at Γ, is allowed: its Kane energy 2|p|²/m is 1.33 eV, as a mean over polarisations (0.00 across c and 4.0 along c).", "Some polarisation reaches 1 per μm at 1.11 eV, and at 1.38 eV all of them do, a spread of 0.26 eV. By axis, it is first reached at 1.38 eV across c and 1.11 eV along c.", "Up to 8 eV, the mean ε₂, smoothed by 0.1 eV, has a peak of 14 at 2.6 eV.", "Light of 589 nm lies above the direct gap, so the index there is the real part of a complex one, which we haven't tested and which can change fast with the wavelength. The mean index doesn't rise from 656 nm to 486, where it is 4.44 and 3.74, so it has no Abbe number.", "Sunlight (AM1.5G) offers 49.0 mA/cm² above the band gap of 0.99 eV, of which a film 500 nm thick on a mirror, with no reflection at its front, absorbs 40.5 by direct transitions. With only the radiative loss of a perfect absorber with that gap, a film's efficiency would be 25.8%.", "Spin–orbit coupling, which is left out, narrows the least direct gap by 0.28 eV, and may move the onsets by as much.", "The onsets share the error of HSE06's gap. In our tests on 27 semiconductors to which it gave under 1 eV, HSE06 missed the measured gap by 0.2 eV on average.", "The remaining notes are on the crystal's structure and ground state.", "The crystal lies 37 meV per atom above another structure of this formula, a measured one (COD 9008008) in space group Fddd."]}, "run_times": {"this_property": ["HSE06 single point (10 atoms, 4×4×4 k-mesh): 22 s on 16 vCPUs (AMD EPYC).", "r²SCAN+rVV10 single point with independent-particle optics (10 atoms, 5×5×5 k-mesh, 143 bands, k·p interpolation between the k-points): 68 s on 4 vCPUs (AMD EPYC).", "r²SCAN+rVV10 single point with independent-particle optics (10 atoms, 5×5×5 k-mesh, 1 k-point for the optics, 37 empty bands): 27 s on 4 vCPUs (AMD EPYC).", "Together these used 12 vCPU-minutes."]}}